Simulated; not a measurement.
{"step": "H2* → 2 H*", "covered_by": "CH3*, 9 in the cell, or 8.8 a nm²", "face": "IrAl(110)", "about": "Part of a network of reactions for the thermal atomic layer deposition of IrAl on itself. The slab was cut from the crystal at rev-vdW-DF2's lattice (a = 3.006 Å), and is 6.5 Å thick, with its lowest 50% of atoms held and Al and Ir outermost. In rev-vdW-DF2 it had the lowest surface energy, by only 1 to 3%, of 8 endings of 5 low-index faces that aren't polar, each in its smallest cell, at chemical potentials midway between those of the film's equilibria with its two neighbouring solids. In rev-vdW-DF2's tests of this slab with Cl, CO and an adatom, a finer k-mesh than the energies' moved an energy of adsorption by up to 0.04 eV (2.2%), a wider cell (where the site was the same) by 0.02 eV (1.0%), and more held layers by 0.08 eV (4.1%), where the percentages are of those energies' mean size.", "method": "Plane-wave PAW DFT in our DFT code. rev-vdW-DF2 made the structures and vibrations, from starts that learned potentials proposed, and r²SCAN+rVV10, optB88-vdW and RPBE are single points on those structures. optB88-vdW is close kin to rev-vdW-DF2, so their agreement shows little. RPBE has no dispersion, so it binds large fragments too weakly, to the slab and to each other. A star marks what is adsorbed. Energies are electronic, with no zero-point energy unless they say so. PET-MAD ran with D3 dispersion. The slab is Al32Ir32, with its lowest 32 atoms held, in a cell of 1.02 nm² by 25 Å, with a dipole correction. Its k-mesh is 2×2 shifted for structures and 3×3 for energies, which are extrapolated from a Gaussian smearing of 0.2 eV. Each energy had a search for lower electronic states. rev-vdW-DF2's also tested for a magnet, and the other methods have spin only where it found one. In a bond or a structure the slab's atoms are marked (s) and the layer's (l), and z is from the slab's highest atom under the layer alone. Atoms count as bonded within 1.22 times the sum of their covalent radii plus 0.1 Å, and hollows of different stacking aren't told apart. Wavenumbers are with the slab held still, so by the reduced mass the stretch of a bond to one of its atoms is too low, by up to about half where that atom is much the lighter. The layer is held still too, so the stretch of a heavy atom's bond to one of its light atoms can be several times too low. The layer's copies are spectators, and whatever the equation names is added to them. Every structure has that same count, which stay whole on the slab but are arranged anew, and its energy is taken against the layer alone, as its own search arranged it, which needn't be the lowest way. What is added can squeeze the spectators into the rest of a small cell, which can cost more than on a wide face at this coverage. Only a metal atom that is added, bare or in a complex, may bond to spectators, and not if one of its ligands is their like. Any other bond to one counts as another species, and so as another step. Whether such a layer would form, or last at a process's temperature, isn't tested here. Each reactant and product is at its lowest found, in a cell of its own with the whole layer. But H2* was sought by landing the free molecule, so a lower form may lie behind a barrier. A path may pass through such a form, and the values still count from the given one.", "the_layer_alone_in_rev-vdW-DF2": {"copies_by_their_bonds": {"C to 1 Ir": 7, "C to 1 Al and 1 Ir": 2}}, "search": "The learned potential PET-MAD began 18 scans and 40 guesses with the bonds half made, tried tops in 48 further arrangements of the spectators, and refined the lowest. DFT tried 3 of its lowest paths, and a lower one may exist. Moves between sites, of the spectators too, are taken to be faster than the step.", "known_errors": ["Against 15 barriers of small molecules on Ru, Rh, Ir and NiAl, derived from measurements (three are those of functionals that match molecular beams, one of them RPBE), the mean absolute error was 0.41 eV (46% of the mean size) in rev-vdW-DF2, 0.50 (55%) in r²SCAN+rVV10, 0.35 (39%) in optB88-vdW and 0.16 (18%) in RPBE. On average rev-vdW-DF2 put the 7 from the gas 0.56 eV (77%) too low, the 5 splittings on the surface 0.29 eV (31%) too low and the 3 recombinations 0.28 eV (22%) too high. In rev-vdW-DF2, 29 differences between them of over 0.2 eV (0.87 on average) were 58% off, and 86% had the right sign. So rev-vdW-DF2 missed our pass mark (0.2 eV and 25%, with differences under 50% off and 85% right in sign). RPBE met it. Trends between faces are barely tested. No measured case had a halogen, a precursor or a large ligand, or was on Mo or a silicide.", "That check is of clean faces. Among spectators only two values were checked, water's binding among O on Ru and CO's barrier to burning among O on Rh (with 0.44 of a layer, against the measured 0.5), and the mean absolute error was 0.18 eV (20% of the mean size) in rev-vdW-DF2, 0.33 (37%) in r²SCAN+rVV10, 0.18 (21%) in optB88-vdW and 0.27 (30%) in RPBE. These are too few for a pass.", "A lower arrangement may exist. A fragment that is no step's reactant has seldom had such a start.", "Of 161 random states and tops on covered faces, a search twice as long from another seed found one lower by over 0.1 eV for 29 (18%), by 1.12 eV at most, and only a higher one for 25. It found one for 1 of the 2 that had none.", "In 14 random cases with no spin in the narrower cells, VASP's r²SCAN+rVV10 gave the saddles' heights over their two ends within 0.008 eV of this program's on average (1.0% of their mean size), and 0.04 eV at worst."], "outcome": "The top is a saddle that was converged on DFT's forces, with a negative curvature along its mode. DFT relaxations from its two sides gave the structures before and after it. Those could stop at 0.05 eV/Å, so either may be a shelf and no true minimum.", "top_above_the_reactants_eV": {"covered": {"rev-vdW-DF2": 1.34, "r²SCAN+rVV10": 1.27, "optB88-vdW": 1.45, "RPBE": 1.69, "range": "0.42 eV, 29% of their mean size (0.18 eV without RPBE)"}, "clean": {"rev-vdW-DF2": 0.11, "r²SCAN+rVV10": 0.03, "optB88-vdW": 0.13, "RPBE": 0.21}}, "top_above_the_free_molecule_eV": {"covered": {"rev-vdW-DF2": 1.28, "r²SCAN+rVV10": 1.22, "optB88-vdW": 1.37, "RPBE": 1.7, "range": "0.48 eV, 34% of their mean size (0.15 eV without RPBE)", "signs": "agree"}, "clean": {"rev-vdW-DF2": 0.06, "r²SCAN+rVV10": -0.01, "optB88-vdW": 0.08, "RPBE": 0.22}}, "top_above_the_products_eV": {"covered": {"rev-vdW-DF2": 1.99, "r²SCAN+rVV10": 2.32, "optB88-vdW": 1.95, "RPBE": 2.05, "range": "0.37 eV, 18% of their mean size (0.37 eV without RPBE)"}, "clean": {"rev-vdW-DF2": 1.3, "r²SCAN+rVV10": 1.46, "optB88-vdW": 1.23, "RPBE": 1.25}}, "reaction_energy_eV": {"covered": {"rev-vdW-DF2": -0.66, "r²SCAN+rVV10": -1.05, "optB88-vdW": -0.51, "RPBE": -0.36, "range": "0.69 eV, 107% of their mean size (0.54 eV without RPBE)", "signs": "agree"}, "clean": {"rev-vdW-DF2": -1.2, "r²SCAN+rVV10": -1.43, "optB88-vdW": -1.09, "RPBE": -1.04}}, "rise_of_the_top_from_the_clean_face_eV": {"rev-vdW-DF2": 1.22, "r²SCAN+rVV10": 1.23, "optB88-vdW": 1.29, "RPBE": 1.49, "range": "0.27 eV, 21% of their mean size (0.07 eV without RPBE)", "signs": "agree"}, "rates": {"about": "By transition-state theory, at kT/h over the highest in free energy of the top and the two sides, with no tunnelling, diffusion or count of equivalent paths. Where two fragments meet, a constant is per site, and is to be multiplied by both coverages. The adsorbate's atoms vibrate harmonically on a rigid slab, with imaginary modes and those under 50 cm⁻¹ raised to that, which understates the entropy of what is loosely bound. They leave out the layer's own vibrations and the entropy of its arrangements.", "°C": [200, 300, 400], "forward": {"rev-vdW-DF2_zero_point_change_to_the_top_eV": 0.03, "rev-vdW-DF2_prefactor_over_the_top_at_300_°C_per_s": "1.4e+10", "log10_rate_constant_per_s": {"rev-vdW-DF2": [-4.2, -1.9, -0.2], "r²SCAN+rVV10": [-3.5, -1.3, 0.3], "optB88-vdW": [-5.4, -2.8, -1.0], "RPBE": [-8.0, -5.0, -2.9], "range": [4.5, 3.7, 3.2], "range_without_RPBE": [1.9, 1.5, 1.3]}}, "backward": {"rev-vdW-DF2_zero_point_change_to_the_top_eV": -0.09, "rev-vdW-DF2_prefactor_over_the_top_at_300_°C_per_s": "9.0e+12", "log10_rate_constant_per_s": {"rev-vdW-DF2": [-7.4, -3.8, -1.3], "r²SCAN+rVV10": [-10.9, -6.7, -3.7], "optB88-vdW": [-7.0, -3.4, -1.0], "RPBE": [-8.0, -4.3, -1.7], "range": [3.9, 3.3, 2.7], "range_without_RPBE": [3.9, 3.3, 2.7]}}, "from_the_gas": {"about": "Of an ideal gas that is trapped at every collision, and then either leaves or takes this step, on 15 sites a nm². It assumes a free way to where the path begins, which may be a ready hole in the layer, so the real chance may be orders of magnitude lower.", "collisions_per_site_and_s_at_10_Pa": [57000.0, 52000.0, 48000.0], "log10_chance_per_collision_if_the_way_in_is_free": {"rev-vdW-DF2": [-15.9, -13.5, -11.8], "r²SCAN+rVV10": [-15.3, -13.0, -11.4], "optB88-vdW": [-16.9, -14.3, -12.5], "RPBE": [-20.5, -17.3, -15.0], "range": [5.2, 4.3, 3.6], "range_without_RPBE": [1.6, 1.3, 1.1]}}}, "in_rev-vdW-DF2": {"apart": {"H2*": "it lies clear of the slab", "H*": "H to 1 Ir"}, "along_the_path": {"before": {"eV_against_the_top_on_the_structures_mesh": -1.3, "parting_H1–H2_Å": 0.75, "bonded": "it lies clear of the slab"}, "top": {"eV_against_the_top_on_the_structures_mesh": 0.0, "parting_H1–H2_Å": 1.18, "bonded": "H to 1 Al; H to 1 Al and 1 Ir"}, "after": {"eV_against_the_top_on_the_structures_mesh": -0.08, "parting_H1–H2_Å": 1.75, "bonded": "H to 1 Al; H to 1 Al and 1 Ir"}}, "at_the_top": {"bonds_to_the_slab_Å": {"H1–Al(s)": [1.72], "H2–Ir(s)": [1.73], "H2–Al(s)": [1.88]}, "bader_charge_e": -0.51, "bader_charges_e": {"H1": -0.46, "H2": -0.05}, "work_function_eV": {"the_layer_alone": 4.48, "with_it": 4.53}, "wavenumbers_cm-1": "656i 697 888 1045 1278 1434", "to_the_nearest_spectators_Å": ["H1–H(l) 1.84", "H1–H(l) 1.87", "H1–H(l) 1.93"], "structure_Å": "H1 0.00 0.00 1.62; H2 -1.02 -0.14 1.04; Al(s) 0.48 0.32 -0.01; Ir(s) -2.20 0.31 -0.14; H(l) -0.39 1.66 2.32; H(l) 1.59 0.75 2.26; H(l) 1.38 -1.12 2.38"}}, "notes": ["On the clean face, the saddle's mode hardly changes the reacting H–H distance, so it's mainly another motion, such as a turn, a slide or an approach to the slab.", "The two faces' tops are bound in unlike ways, so their difference includes a change of path."], "doubts": ["Some of these results are doubtful; see the notes after them."], "notes_on_the_results": {"doubts": ["On PET-MAD 17 of 40 starts of H2* on the clean face broke up, so it may split as it lands. Its state is only the lowest that stayed whole.", "In rev-vdW-DF2 the minimum just after the top is shallow, and lies about 1.92 eV above the products' own states. The way on from there wasn't followed, so the barrier may be too low."]}, "run_times": ["a search for a fragment's layers with the learned potential PET-MAD (120 atoms): 3,620 s on 16 vCPUs (AMD EPYC).", "anneals by molecular dynamics, and relaxations with a learned potential, and not DFT (100 atoms): 93 s on one shared H100.", "relaxations with a learned potential, and not DFT (100 atoms): 1 s on one shared H100.", "rev-vdW-DF2 relaxation of a slab in our DFT code, 4 runs (100 atoms): 76 to 100 s each on 16 vCPUs (AMD EPYC).", "rev-vdW-DF2 single point on a slab in our DFT code, with a search for lower electronic states, 4 runs (100 to 102 atoms): 21 to 631 s each on 16 vCPUs (AMD EPYC, Intel Xeon).", "a search for a fragment's poses with the learned potential PET-MAD (66 atoms): 129 s on 16 vCPUs (AMD EPYC).", "a search for a step's saddles with the learned potential PET-MAD, 2 runs (66 to 102 atoms): 1,388 to 1,571 s each on 16 vCPUs (AMD EPYC).", "a search for a fragment's poses among spectators with the learned potential PET-MAD (102 atoms): 286 s on 16 vCPUs (Intel Xeon).", "rev-vdW-DF2 search for a saddle and its ends in our DFT code, with the learned potential PET-MAD choosing the steps (102 atoms): 1,112 s on 16 vCPUs (Intel Xeon).", "r²SCAN+rVV10 single point on a slab in our DFT code, with a search for lower electronic states, 2 runs (100 to 102 atoms): 94 to 340 s each on 16 vCPUs (AMD EPYC, Intel Xeon).", "optB88-vdW single point on a slab in our DFT code, with a search for lower electronic states, 2 runs (100 to 102 atoms): 46 to 77 s each on 16 vCPUs (AMD EPYC, Intel Xeon).", "RPBE single point on a slab in our DFT code, with a search for lower electronic states, 2 runs (100 to 102 atoms): 26 to 87 s each on 16 vCPUs (AMD EPYC, Intel Xeon).", "rev-vdW-DF2 force constants of an adsorbate by finite differences in our DFT code (102 atoms): 186 s on 16 vCPUs (AMD EPYC)."]}